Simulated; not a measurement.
{"formula": "Cs2KCu2Cl6", "space_group": "C2/m", "property": "band gap", "method": {"name": "HSE06, without phonons or spin–orbit coupling", "program": "dft", "known_error": "In our tests on 44 magnetic insulators of 3d metals, HSE06 missed the measured gap, mostly an edge of absorption, by 0.7 eV on average, and was usually too wide."}, "notes": ["The least direct gap is taken within one spin.", "HSE06's band edges were sought on its k-mesh, at points where the ground state's bands lie at or near their edges, and where its own levels pointed to a narrower gap. So a place that symmetry doesn't fix is usually taken from those bands, and is only rough.", "Coordinates of k are in the reciprocal axes of the conventional cell.", "The remaining notes are on the crystal's structure and ground state.", "r²SCAN binds monovalent Cu in halides too weakly against divalent Cu and the metal, by 0.3 to 0.5 eV for each Cu atom in our tests against measurement. So it makes the real CuCl, CuBr and CuI unstable, and halides with less Cu too stable.", "Without a U, r²SCAN+rVV10 can turn an insulating oxide or halide with moments into a metal.", "r²SCAN+rVV10 can give a metal moments that are too large, or that the real one lacks, and can choose the wrong order."], "caution": "The crystal's structure or ground state is in some doubt; see the notes after the results.", "structure": {"cell": {"a": 13.093, "b": 7.253, "c": 8.104, "beta": 117.42}, "sites": [["Cs", "4i", 0.2202, 0, 0.7121], ["K", "2a", 0, 0, 0], ["Cu", "4i", 0.4475, 0, 0.3001], ["Cl", "4i", 0.2602, 0, 0.1792], ["Cl", "8j", 0.0519, 0.2561, 0.3223]], "relaxed_in": "r²SCAN+rVV10", "starting_structure": "a calculated one from the Alexandria database"}, "values": {"band_gap_eV": 0.15, "gap_type": "indirect", "valence_top_at": "zone-boundary point k = (0, 0, 0.5)", "conduction_bottom_at": "near k = (0, 0.53, 0.5)", "least_direct_gap_eV": 0.39, "least_direct_gap_at": "zone-boundary point k = (1, 0, 0)", "sizes_of_the_largest_moments_within_atomic_spheres_μB": {"Cu": 0.36}}, "ground_state": {"method": "r²SCAN+rVV10", "program": "dft", "energy_above_hull_meV_per_atom": 49, "band_gap_eV": 0.0, "magnetic_order": "ferromagnetic", "kind_of_order_is_decided_in_this_method": false}, "notes_on_the_results": {"notes": ["Both edges belong to the minority spin.", "The remaining notes are on the crystal's structure and ground state.", "The crystal's relaxation moved far from the starting structure.", "The magnetic order is undecided, since the lowest states are too close to rank with confidence.", "The ground state's Fermi level lies about 0.2 eV above a gap of about 0.5 eV, with 1 electron between them for every 11 atoms, and about 0.2 eV below a gap of about 3.3 eV, with 1 hole between them for every 11 atoms."]}, "run_times": {"this_property": ["HSE06 single point with band energies, 2 runs (11 atoms, 48 k-points, spin-polarised): 43 s (bands at 7 k-points) and 68 s (bands at 5 k-points) on 16 vCPUs.", "HSE06 single point with band energies (11 atoms, 48 k-points, bands at 7 k-points, spin-polarised): 70 s on 32 vCPUs (Intel Xeon).", "PBEsol+U single point, 2 runs (11 atoms, 2×2×2 k-mesh, spin-polarised): 8 to 23 s each on 4 vCPUs (Intel Xeon).", "PBEsol+U search for the lowest filling of the orbitals (11 atoms, 2×2×2 k-mesh, spin-polarised, light settings): 26 s on 4 vCPUs (Intel Xeon).", "Together these used 71 vCPU-minutes."]}}